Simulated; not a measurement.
{"formula": "TiRhAs", "space_group": "F-43m", "property": "Raman spectrum", "method": {"name": "harmonic modes at Γ, from force constants, Born charges and Raman tensors by perturbation theory in r²SCAN, with Placzek's formula for a powder's areas at 532 nm and 300 K, off resonance", "program": "The DFT code, with our own scripts for the modes, their symmetries and their areas", "known_error": "In our tests on 40 insulators, half of 110 measured Raman lines were met within 1.4%, and nine in ten within 7%; the line of largest area was the one that is measured strongest in 8 of 10 crystals (whose spectra we took from memory), and no efficiency was set against a measured one."}, "notes": ["Strongest means of largest area. Widths aren't calculated, and a narrow line may stand taller.", "Only a few kinds of bond are examined in naming a mode's motion, so it may also stretch others.", "Stability away from Γ wasn't calculated."], "caution": "Some of these results are doubtful; see the notes after them.", "structure": {"cell": {"a": 5.856}, "sites": [["Ti", "4a", 0, 0, 0], ["Rh", "4c", 0.25, 0.25, 0.25], ["As", "4b", 0.5, 0.5, 0.5]], "relaxed_in": "r²SCAN", "starting_structure": "a calculated one from the Open Quantum Materials Database"}, "values": {"lines_allowed_by_symmetry": 2, "strongest_line_cm-1": 254, "strongest_line_percent_of_area": 96, "strongest_line_efficiency_1e-9_per_cm_per_sr": 7500, "total_efficiency_1e-9_per_cm_per_sr": 7900, "lines": [{"frequency_cm-1": 218, "symmetry": "T2", "area_percent_of_strongest": 5, "kinetic_energy_and_motion": "As 67%, Rh 20%; stretches Rh–As"}, {"frequency_cm-1": 254, "symmetry": "T2", "area_percent_of_strongest": 100, "kinetic_energy_and_motion": "Ti 65%, Rh 34%"}], "optical_modes_by_where_symmetry_allows_them": {"Raman and infrared": "2T2"}, "mean_electronic_permittivity": 16.96}, "ground_state": {"method": "r²SCAN", "program": "dft", "energy_above_hull_meV_per_atom": 0, "magnetic_order": "none"}, "notes_on_the_results": {"notes": ["With a least direct gap of only 2.03 eV in r²SCAN, the Raman strengths are rough, and in our test a gap of 1.2 eV gave ZnO the wrong strongest line. They grow fast as a gap narrows, so any error in the gap shows in them, and a laser of 2.33 eV that is near the real gap, or above it, gives other strengths, by resonance.", "Polar modes are given at their transverse frequencies, with only the Raman area that is scattered within about 15 cm⁻¹ of those. Their longitudinal and oblique waves scatter at other frequencies, up to 304 cm⁻¹, and are left out of the lines, the total and the shares.", "The remaining notes are on the crystal's structure and ground state.", "At its size, the gap in r²SCAN is typically 20 to 40% too narrow, by our tests, and can be under half the real one."]}, "run_times": {"this_property": ["r²SCAN DFPT Γ-point phonons, permittivity and Born charges with their ground state (3 atoms, 7×7×7 k-mesh, further k-points of its own for the field's response): 20 s on 4 vCPUs (Intel Xeon).", "r²SCAN DFPT Raman tensors and χ⁽²⁾ with their ground state (3 atoms, 6×6×6 k-mesh, 8×8×8 k-mesh for the density and further k-points of its own for the field's response): 29 s on 16 vCPUs (Intel Xeon).", "Together these used 9.1 vCPU-minutes."]}}